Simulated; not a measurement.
{"formula": "Ga8BiAs7", "space_group": "F-43m", "property": "core-level shift in X-ray photoemission", "of": {"line": "Bi 4f", "reference": "bismuth, in space group 166"}, "method": {"name": "r²SCAN without spin–orbit coupling, with a core electron taken out of one atom in a supercell of 64 atoms, and the valence electrons relaxed (ΔSCF). Our own script subtracts the reference crystal's result", "program": "VASP 6.6.1, with our DFT code and pydefect 0.10.1 for a charged supercell's images", "known_error": "In our tests on 31 lines of mostly covalent crystals with a gap and no oxygen or halogen, it missed the measured shifts by 0.3 eV on average, usually too high, and by about 0.9 in diamond, AlN and ZnS, while in ionic oxides most shifts were about 1 eV too high."}, "notes": ["The hole leaves the supercell charged. The screening part includes a correction of +0.13 eV for its periodic images, with the electrons' permittivity of 14.0 that our DFT code gives in r²SCAN.", "Counted from the valence band's top, as the known error's measurements of such crystals are too, a shift tells as much of that top as of the atom's charge. Counted from the Fermi level, as most spectra are, the line would lie higher by up to that top's real distance from the conduction band. The top is r²SCAN's, whose error differs between kinds of state, so a small shift between two crystals with unlike tops may be the functional's.", "If the valence band's top is mainly of the p states of Bi, spin–orbit coupling would raise it, and the shift with it, by tenths of an eV.", "A positive shift is a higher binding energy than the reference's. The initial-state part is from the level's depth in the ground state, and the screening part is positive where the hole is screened less well than in the reference. Satellites, vibrations and surfaces are left out.", "The level's depth is from the crystal's own cell, and the screening part from two runs of the supercell with the same settings, with the hole and without. There the hole's atom is a species of its own, and the others may have softer PAW files.", "The reference was calculated at its measured structure.", "The remaining notes are on the crystal's structure and ground state.", "Without spin–orbit coupling, the gap in r²SCAN of a compound of Pb, Bi or Po can be far wider than the real one, as it is in PbTe and Bi₂Te₃.", "With spin–orbit coupling a gap in r²SCAN is usually too narrow, so it needn't be nearer the real one than the gap without."], "caution": "Some of these results are doubtful; see the notes after them.", "structure": {"cell": {"a": 11.507}, "sites": [["Ga", "16e", 0.1312, 0.1312, 0.1312], ["Ga", "16e", 0.6246, 0.6246, 0.6246], ["Bi", "4a", 0, 0, 0], ["As", "4b", 0.5, 0.5, 0.5], ["As", "24g", 0.0001, 0.25, 0.25]], "relaxed_in": "r²SCAN", "starting_structure": "an ordered model of a disordered alloy, made by putting other elements into a structure from the Materials Project or the Crystallography Open Database and relaxing it with the learned potential PET-OMat"}, "values": {"binding_energy_from_the_valence_band_top_eV": 156.42, "binding_energy_shift_eV": -0.58, "initial_state_part_eV": -0.81, "screening_part_eV": 0.23, "counted_from": "the valence band's top", "reference_counted_from": "the Fermi level"}, "ground_state": {"method": "r²SCAN", "program": "our DFT code", "energy_above_hull_meV_per_atom": 37, "magnetic_order": "none"}, "notes_on_the_results": {"notes": ["In the supercell of the reference, bismuth, the hole raises the Fermi level by 0.3 eV, so these energies may all be too low by up to that much."]}, "run_times": {"this_property": ["Our DFT code, r²SCAN DFPT permittivity and Born charges with their ground state (16 atoms, 5×5×5 k-mesh, 7×7×7 k-mesh for the density and further k-points of its own for the field's response): 82 s on 16 vCPUs (AMD EPYC).", "pydefect, image-charge correction: 1 s on 4 vCPUs (Intel Xeon).", "Its runs, timed or not, include those on its reference."]}}